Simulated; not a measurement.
{"material": "amorphous SiO₂/largely crystalline HfO₂ with an oxide layer of 50% Ga and 50% Gd", "family": "dipole layers between amorphous silica and largely crystalline hafnia", "design": {"dopant": "Ga", "codopant": "Gd", "share": 50}, "added_cations_1e14_per_cm2": {"Ga": 3.63, "Gd": 3.63}, "method": "Learned potentials made this structure. NEP89 quenched the two films, and PET-MAD relaxed them, and then, with every mass set to 25 u, melted the middle of the stack at 5000 K, held it at 3200 K for 4.5 ps, cooled it to 1400 K in 9 ps and then to 100 K, and relaxed it. r²SCAN in VASP at 420 eV (PAW, Γ point, dipole correction) then relaxed it for up to 12 steps, towards 0.12 eV/Å. Atoms tagged 0 stayed where the potentials put them, and those tagged 2 moved as one body. A threshold shift is the vacuum step of a blank, which is the same stack with a layer of HfO₂, less this stack's. The learned potential is poor for open 4f shells, so it melted Y in place of Gd, and only the DFT relaxation tells the two apart. There Gd is trivalent, with its 4f electrons held in the core, so their levels are left out of the gap. Our DFT code has no PAW file of Eu, Gd or Yb with 4f in the core, so VASP calculated these cells. The undoped ones are our DFT code's.", "check_against_measurements": "This method missed its check: for six elements, differences between mean shifts were 0.32 V off, where 0.25 was allowed and predicting no change gives 0.44. That supports a large change's direction, and not its size. The other quantities are unchecked. No measured shift was compared for Ga. Measured with Gd alone, in other stacks: about −0.35 V from a cap of unknown dose, though +0.11 V without the gate's silicon overlayer (Caraveo-Frescas et al., Applied Physics Letters, 2012).", "limits": "There is no silicon channel, gate metal or fixed charge, and the layer was put at the interface by hand. The potentials have no explicit long-range electrostatics. PET-MAD's energies favour large dipoles more than r²SCAN's do, so it probably exaggerates differences between layers. The slab's free faces can set its gap. The melt's height is fixed by an assumed volume for each oxide, which the added thickness mostly repeats.", "note": "This is one small glass. Its step scatters from glass to glass by 0.6 to 1.2 V, depending on the layer, so only the mean of many is a prediction. A state's shares are of its weight inside VASP's PAW spheres, and another division would give other shares.", "zero_of_the_shifts": "The blank only adds HfO₂ to HfO₂, which should shift nothing, yet its vacuum step lies 0.26 ± 0.05 V from that of the stack with no layer, for an unknown cause. So the zero of these shifts is unsure by about that much, and those from the blank were mostly more negative than the measured ones. This layer's mean shift is negative from the blank and positive from the stack with no layer, so the calculation doesn't show which way it moves a threshold.", "threshold_shift_of_all_cells_V": {"mean": -0.247, "standard_error": 0.072, "cells": 127, "mean_from_the_stack_with_no_layer": 0.017}, "r2SCAN": {"vacuum_step_hafnia_less_silica_eV": -0.588, "slab_gap_eV": 3.672, "highest_filled_state_shares": {"O": 0.94, "Si": 0.0, "Hf": 0.06, "Gd": 0.0, "Ga": 0.0}, "lowest_empty_state_shares": {"O": 0.23, "Si": 0.0, "Hf": 0.47, "Gd": 0.09, "Ga": 0.2}, "threshold_shift_V": -0.827, "largest_force_left_eV_per_angstrom": 2.894, "dopants": {"Ga": {"effective_coordination_number": 3.81, "oxygen_bond_angstrom": 1.881, "share_of_its_oxygens_on_Si": 0.24, "share_of_its_oxygens_on_Hf": 0.88}, "Gd": {"effective_coordination_number": 5.47, "oxygen_bond_angstrom": 2.322, "share_of_its_oxygens_on_Si": 0.36, "share_of_its_oxygens_on_Hf": 0.68}}, "Si_O_Si_bridges": 43, "oxygens_on_one_Si": 10, "O_O_bonds": 0}, "structure_from_the_learned_potentials": {"cell_angstrom": [10.5, 10.5, 29.0], "elements": "O O O O O Si Si O Si Si Si O Si Si O O O Si O Si Si O O Si Si Si O O O O O Si O O O O O O O O Si O O O Si O O O O O O O O Si O O O Si Si O Si Si Si O Si O Si O O O O O Hf O O O Hf O Hf O O O O O O O Hf O O O Hf Hf O O O O Hf O O O O O O Hf Hf O Hf O Hf O O Hf O O Hf Hf O O Hf O Hf O Hf O Hf O Hf O O Hf O Hf O O Hf O O O O O O O Hf Hf Gd O Ga O O O O O O Gd Gd O O Ga O O Ga Gd O Ga", "tags": "10101100000011110010110100110001001100111010000101011100101101001011011021122222121211221221222121211111111222211122211221121112221212122121121111111111111111111111", "positions_angstrom": [[9.345, 7.413, 10.565], [6.463, 9.793, 5.336], [8.694, 5.643, 12.371], [7.145, 3.904, 5.717], [3.213, 8.253, 15.821], [9.286, 0.735, 9.054], [5.062, 9.721, 6.174], [4.737, 3.018, 6.26], [2.286, 0.317, 6.254], [1.471, 7.931, 7.523], [6.609, 5.971, 8.609], [3.157, 4.156, 7.99], [3.25, 6.224, 11.362], [9.238, 4.082, 12.061], [1.102, 8.082, 9.146], [4.24, 5.114, 12.131], [5.326, 6.929, 8.234], [5.747, 4.28, 6.452], [0.611, 8.999, 11.653], [3.699, 2.698, 7.45], [10.478, 8.546, 10.234], [4.021, 1.57, 11.534], [3.79, 0.089, 5.618], [4.209, 4.766, 13.735], [8.681, 3.822, 6.285], [6.807, 9.943, 8.603], [9.716, 9.862, 9.729], [10.394, 0.671, 13.316], [4.597, 8.189, 6.064], [6.177, 4.528, 8.002], [0.676, 4.201, 8.629], [3.638, 1.434, 9.942], [8.748, 3.639, 7.905], [8.982, 10.395, 5.397], [0.28, 4.128, 12.636], [6.982, 6.12, 10.202], [1.889, 9.407, 6.965], [8.011, 6.479, 7.888], [9.882, 2.041, 9.776], [7.648, 0.745, 9.082], [2.17, 4.063, 9.27], [4.516, 2.015, 8.669], [5.22, 3.672, 14.464], [9.978, 0.842, 7.613], [9.97, 1.032, 5.997], [5.452, 10.163, 7.713], [8.366, 7.775, 5.574], [2.357, 2.529, 9.925], [2.732, 6.909, 7.27], [2.254, 0.111, 12.881], [0.962, 0.732, 5.389], [4.378, 0.914, 14.003], [4.006, 7.525, 10.624], [0.768, 9.834, 13.04], [9.45, 2.54, 5.638], [2.49, 1.681, 7.127], [7.272, 7.78, 12.303], [7.912, 9.303, 5.915], [4.591, 9.052, 10.534], [6.109, 9.17, 9.882], [9.066, 6.73, 6.629], [8.036, 6.739, 11.298], [4.341, 6.862, 6.925], [4.889, 5.607, 6.02], [3.883, 0.34, 12.633], [9.337, 5.275, 5.947], [9.768, 3.547, 9.152], [4.659, 9.542, 12.094], [0.046, 7.358, 6.959], [2.536, 5.289, 10.22], [9.192, 4.306, 10.437], [7.828, 9.237, 7.549], [9.676, 9.576, 22.124], [4.52, 7.812, 17.932], [4.759, 9.506, 20.027], [0.288, 0.827, 21.845], [7.007, 7.826, 23.215], [5.856, 2.576, 23.654], [4.416, 2.575, 22.135], [3.048, 9.568, 23.597], [4.547, 6.063, 19.977], [0.604, 6.077, 23.66], [1.87, 5.426, 19.614], [5.856, 6.08, 23.654], [9.372, 4.883, 17.969], [4.267, 2.862, 19.9], [7.008, 4.327, 23.22], [3.046, 6.071, 23.608], [0.506, 8.675, 14.168], [0.289, 4.325, 21.848], [9.673, 2.577, 22.127], [1.948, 4.231, 16.144], [3.01, 0.825, 21.649], [5.536, 4.325, 21.838], [3.047, 2.567, 23.613], [7.152, 8.798, 18.293], [9.674, 6.077, 22.123], [9.704, 2.64, 20.026], [0.604, 2.574, 23.664], [8.156, 3.905, 15.552], [10.135, 6.349, 20.031], [9.877, 1.136, 17.809], [9.425, 9.535, 19.933], [8.814, 0.897, 19.41], [6.966, 10.126, 16.713], [3.398, 5.176, 17.12], [4.806, 1.779, 15.728], [5.537, 7.823, 21.829], [4.419, 6.073, 22.134], [3.014, 7.813, 21.649], [8.295, 2.58, 23.592], [5.704, 7.75, 19.505], [0.418, 2.496, 15.392], [6.695, 5.96, 16.353], [1.756, 7.822, 23.234], [1.754, 4.322, 23.24], [8.264, 4.326, 21.635], [1.133, 9.915, 16.545], [4.854, 7.214, 16.022], [8.264, 0.831, 21.635], [7.004, 0.827, 23.218], [7.308, 6.587, 19.476], [8.813, 7.73, 19.078], [8.295, 9.577, 23.585], [0.069, 4.349, 19.351], [0.408, 5.44, 15.545], [3.611, 4.569, 19.098], [3.011, 4.314, 21.656], [0.605, 9.574, 23.661], [4.421, 9.573, 22.126], [4.905, 0.088, 16.94], [1.756, 0.823, 23.236], [9.536, 7.632, 17.171], [0.292, 7.827, 21.84], [8.89, 5.688, 16.244], [5.856, 9.576, 23.648], [8.296, 6.08, 23.587], [1.712, 8.282, 18.844], [8.266, 7.824, 21.632], [6.804, 1.3, 15.527], [4.561, 6.159, 14.422], [5.534, 0.827, 21.833], [1.214, 1.373, 17.133], [2.864, 9.163, 17.552], [0.404, 6.361, 13.504], [8.711, 10.028, 15.638], [6.363, 4.172, 15.996], [5.376, 3.138, 17.153], [3.618, 10.258, 9.829], [2.814, 2.304, 15.988], [2.706, 0.607, 18.262], [8.93, 7.073, 14.658], [7.082, 0.895, 18.488], [8.759, 1.864, 14.679], [4.846, 0.975, 19.088], [8.483, 2.883, 12.758], [1.389, 3.416, 18.019], [10.169, 8.93, 15.898], [6.282, 8.554, 15.313], [2.137, 6.724, 12.381], [1.534, 7.174, 20.189], [1.421, 2.384, 13.473], [2.677, 4.257, 14.151], [7.435, 7.87, 14.083]]}, "structure_after_r2SCAN": {"cell_angstrom": [10.5, 10.5, 29.0], "elements": "O O O O O Si Si O Si Si Si O Si Si O O O Si O Si Si O O Si Si Si O O O O O Si O O O O O O O O Si O O O Si O O O O O O O O Si O O O Si Si O Si Si Si O Si O Si O O O O O Hf O O O Hf O Hf O O O O O O O Hf O O O Hf Hf O O O O Hf O O O O O O Hf Hf O Hf O Hf O O Hf O O Hf Hf O O Hf O Hf O Hf O Hf O Hf O O Hf O Hf O O Hf O O O O O O O Hf Hf Gd O Ga O O O O O O Gd Gd O O Ga O O Ga Gd O Ga", "tags": "10101100000011110010110100110001001100111010000101011100101101001011011021122222121211221221222121211111111222211122211221121112221212122121121111111111111111111111", "positions_angstrom": [[9.518, 7.491, 10.711], [6.463, 9.793, 5.336], [8.648, 5.786, 12.348], [7.145, 3.904, 5.717], [3.371, 8.804, 15.572], [9.248, 0.782, 9.04], [5.062, 9.721, 6.174], [4.737, 3.018, 6.26], [2.286, 0.317, 6.254], [1.471, 7.931, 7.523], [6.609, 5.971, 8.609], [3.157, 4.156, 7.99], [3.282, 6.436, 11.206], [9.337, 4.292, 12.057], [1.12, 8.172, 9.148], [4.431, 5.486, 11.932], [5.326, 6.929, 8.234], [5.747, 4.28, 6.452], [0.619, 9.361, 11.633], [3.699, 2.698, 7.45], [10.541, 8.7, 10.257], [4.291, 1.746, 11.476], [3.79, 0.089, 5.618], [4.641, 5.408, 13.562], [8.681, 3.822, 6.285], [6.807, 9.943, 8.603], [9.622, 9.876, 9.683], [10.741, 1.198, 13.37], [4.597, 8.189, 6.064], [6.177, 4.528, 8.002], [0.676, 4.201, 8.629], [3.686, 1.536, 9.982], [8.748, 3.639, 7.905], [8.982, 10.395, 5.397], [0.393, 4.471, 12.567], [7.048, 6.178, 10.164], [1.889, 9.407, 6.965], [8.011, 6.479, 7.888], [9.848, 2.077, 9.777], [7.616, 0.797, 9.008], [2.172, 4.118, 9.272], [4.516, 2.015, 8.669], [5.542, 4.263, 14.327], [9.978, 0.842, 7.613], [9.97, 1.032, 5.997], [5.452, 10.163, 7.713], [8.366, 7.775, 5.574], [2.402, 2.626, 10.016], [2.732, 6.909, 7.27], [2.452, 0.388, 12.742], [0.962, 0.732, 5.389], [4.556, 1.229, 13.943], [3.999, 7.72, 10.461], [0.935, 10.276, 12.976], [9.45, 2.54, 5.638], [2.49, 1.681, 7.127], [7.248, 7.96, 12.118], [7.912, 9.303, 5.915], [4.62, 9.2, 10.546], [6.133, 9.246, 9.9], [9.066, 6.73, 6.629], [8.054, 6.872, 11.256], [4.341, 6.862, 6.925], [4.889, 5.607, 6.02], [4.076, 0.558, 12.614], [9.337, 5.275, 5.947], [9.758, 3.587, 9.165], [4.759, 9.685, 12.105], [0.046, 7.358, 6.959], [2.586, 5.385, 10.155], [9.243, 4.411, 10.424], [7.828, 9.237, 7.549], [10.158, 10.468, 21.765], [4.899, 8.702, 17.621], [5.176, 10.342, 19.712], [0.771, 1.718, 21.485], [7.489, 8.718, 22.856], [6.338, 3.468, 23.295], [4.899, 3.466, 21.776], [3.53, 10.46, 23.238], [4.94, 6.879, 19.607], [1.086, 6.968, 23.301], [2.289, 6.336, 19.271], [6.339, 6.971, 23.295], [9.778, 5.654, 17.77], [4.719, 3.763, 19.638], [7.49, 5.219, 22.861], [3.529, 6.963, 23.249], [0.647, 9.154, 14.128], [0.771, 5.216, 21.488], [10.155, 3.468, 21.768], [2.16, 5.036, 15.846], [3.493, 1.716, 21.29], [6.018, 5.216, 21.479], [3.53, 3.459, 23.254], [7.515, 9.571, 18.072], [10.157, 6.968, 21.764], [10.186, 3.46, 19.686], [1.086, 3.466, 23.305], [8.412, 4.544, 15.556], [10.555, 7.214, 19.712], [10.162, 2.056, 17.362], [9.838, 10.417, 19.571], [9.202, 1.75, 19.038], [7.147, 10.635, 16.391], [3.795, 6.074, 16.714], [5.072, 2.413, 15.441], [6.02, 8.714, 21.47], [4.901, 6.964, 21.775], [3.496, 8.704, 21.289], [8.777, 3.472, 23.233], [6.075, 8.585, 19.207], [0.761, 3.421, 15.256], [6.865, 6.545, 16.375], [2.238, 8.714, 22.874], [2.236, 5.213, 22.881], [8.746, 5.218, 21.276], [1.479, 10.791, 16.249], [4.817, 7.582, 15.934], [8.746, 1.722, 21.276], [7.487, 1.719, 22.858], [7.679, 7.41, 19.292], [9.16, 8.561, 18.89], [8.777, 10.469, 23.226], [0.507, 5.191, 19.096], [0.583, 6.175, 15.308], [3.986, 5.37, 18.783], [3.494, 5.206, 21.297], [1.087, 10.466, 23.302], [4.903, 10.464, 21.767], [5.122, 0.767, 16.69], [2.238, 1.714, 22.876], [9.838, 8.335, 16.97], [0.774, 8.719, 21.48], [9.07, 6.404, 16.102], [6.338, 10.468, 23.288], [8.778, 6.972, 23.228], [2.162, 9.189, 18.513], [8.748, 8.716, 21.273], [7.025, 1.916, 15.361], [5.377, 6.859, 13.95], [6.016, 1.718, 21.474], [1.594, 2.214, 16.944], [3.273, 10.031, 17.185], [0.282, 6.922, 13.227], [8.955, 10.678, 15.579], [6.63, 4.75, 15.994], [5.496, 3.716, 17.026], [3.609, 10.377, 9.887], [3.072, 2.985, 15.597], [3.056, 1.461, 18.026], [8.819, 7.511, 14.412], [7.463, 1.626, 18.181], [9.124, 2.452, 14.826], [5.26, 1.847, 18.782], [8.608, 3.115, 12.799], [1.902, 4.28, 17.788], [10.492, 9.684, 15.82], [6.375, 9.017, 15.242], [2.148, 6.983, 12.161], [1.981, 8.081, 19.851], [1.798, 2.894, 13.394], [3.091, 5.112, 14.076], [7.044, 7.863, 13.943]]}, "run_times": ["melt and quench of 2 cells with the learned potential PET-MAD, 64 runs (164 atoms): 2,057 to 6,006 s each on 4 vCPUs (AMD EPYC, Intel Xeon).", "r²SCAN relaxation in VASP, 128 runs (164 atoms): 803 to 10,857 s each on 16 vCPUs (AMD EPYC, Intel Xeon).", "HSE06 single point in VASP, 4 runs (164 atoms): 1,574 to 2,315 s each on 16 vCPUs (AMD EPYC, Intel Xeon)."]}